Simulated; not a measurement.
{"step": "COH* → OH* + C*", "face": "Rh(100)", "about": "Part of a network of reactions for the thermal atomic layer deposition of Rh on itself. The slab was cut from the crystal at rev-vdW-DF2's lattice (a = 3.811 Å), and is 7.6 Å thick, with its lowest 60% of atoms held. In rev-vdW-DF2 its surface energy is 14% above that of the lowest face that was tried, (111). In rev-vdW-DF2's tests of this slab with Cl, CO and an adatom, a finer k-mesh than the energies' moved an energy of adsorption by up to 0.01 eV (0.6%), a wider cell (where the site was the same) by 0.007 eV (0.4%), and more held layers by 0.02 eV (1.1%), where the percentages are of those energies' mean size.", "method": "Plane-wave PAW DFT in our DFT code. rev-vdW-DF2 made the structures and vibrations, from starts that learned potentials proposed, and r²SCAN+rVV10, optB88-vdW and RPBE are single points on those structures. optB88-vdW is close kin to rev-vdW-DF2, so their agreement shows little, and RPBE has no dispersion, so it binds large fragments too weakly. A star marks what is adsorbed. Each fragment is alone in its cell on a clean face, where a film that grows is crowded and rough. Energies are electronic, with no zero-point energy unless they say so. The slab is Rh80, with its lowest 48 atoms held, in a cell of 1.16 nm² by 22.5 Å, with a dipole correction. Its k-mesh is 2×2 shifted for structures and 3×3 for energies, which are extrapolated from a Gaussian smearing of 0.2 eV. Each energy had a search for lower electronic states. rev-vdW-DF2's also tested for a magnet, and the other methods have spin only where it found one. Wavenumbers are with the slab held still, so by the reduced mass the stretch of a bond to one of its atoms is too low, by up to about half where that atom is much the lighter. Reactants and products are each at their lowest found, and apart, from runs that aren't among those timed here. Atoms count as bonded within 1.22 times the sum of their covalent radii plus 0.1 Å, and hollows of different stacking aren't told apart.", "search": "The learned potential PET-MAD began 18 scans and 40 guesses with the bonds half made, and refined the lowest, which it also tried at 24 other places. Another learned potential climbed from 32 copies of the lowest tops. DFT tried 1 of the lowest paths, and a lower one may exist. Moves between sites and conformers are taken to be faster than the step. One calculator jumped between all these structures, which is the likely cause of any warning on its trajectory's energy.", "known_errors": ["Against 15 barriers of small molecules on Ru, Rh, Ir and NiAl, derived from measurements (three are those of functionals that match molecular beams, one of them RPBE), the mean absolute error was 0.41 eV (46% of the mean size) in rev-vdW-DF2, 0.50 (55%) in r²SCAN+rVV10, 0.35 (39%) in optB88-vdW and 0.16 (18%) in RPBE. On average rev-vdW-DF2 put the 7 from the gas 0.56 eV (77%) too low, the 5 splittings on the surface 0.29 eV (31%) too low and the 3 recombinations 0.28 eV (22%) too high. In rev-vdW-DF2, 29 differences between them of over 0.2 eV (0.87 on average) were 58% off, and 86% had the right sign. So rev-vdW-DF2 missed our pass mark (0.2 eV and 25%, with differences under 50% off and 85% right in sign). RPBE met it. Trends between faces are barely tested. No measured case had a halogen, a precursor or a large ligand, or was on Mo or a silicide.", "A random 162 steps were searched again on PET-MAD alone, about three times as hard and from another seed. In rev-vdW-DF2 its top was over 0.1 eV lower (about 14% of a typical barrier) in 24, and that much higher in 11. Only 10 of the lower ones were converged saddles that lead to the products, and those were at most 0.5 eV lower.", "As a test of the program alone, VASP made r²SCAN+rVV10 single points on the same structures for 1099 steps of smaller fragments without spin. Its barriers differed from our DFT code's by a mean 0.004 eV (0.6% of their mean size), and by at most 0.03."], "outcome": "The top is a saddle that was converged on DFT's forces, with a negative curvature along its mode. DFT relaxations from its two sides gave the structures before and after it. Those could stop at 0.05 eV/Å, so either may be a shelf and no true minimum.", "top_above_the_reactants_eV": {"rev-vdW-DF2": 1.14, "r²SCAN+rVV10": 1.15, "optB88-vdW": 1.14, "RPBE": 1.18, "range": "0.04 eV, 3% of their mean size (0.01 eV without RPBE)"}, "reaction_energy_eV": {"rev-vdW-DF2": -0.43, "r²SCAN+rVV10": -0.61, "optB88-vdW": -0.42, "RPBE": -0.27, "range": "0.34 eV, 79% of their mean size (0.19 eV without RPBE)", "signs": "agree"}, "rates": {"about": "By transition-state theory, at kT/h over the highest in free energy of the top and the two sides, with no tunnelling, diffusion or count of equivalent paths. Where two fragments meet, a constant is per site, and is to be multiplied by both coverages. The adsorbate's atoms vibrate harmonically on a rigid slab, with imaginary modes and those under 50 cm⁻¹ raised to that, which understates the entropy of what is loosely bound.", "°C": [200, 300, 400], "forward": {"rev-vdW-DF2_zero_point_change_to_the_top_eV": -0.04, "rev-vdW-DF2_prefactor_over_the_top_at_300_°C_per_s": "1.6e+12", "log10_rate_constant_per_s": {"rev-vdW-DF2": [0.5, 2.5, 4.0], "r²SCAN+rVV10": [0.3, 2.4, 3.9], "optB88-vdW": [0.5, 2.6, 4.0], "RPBE": [0.1, 2.2, 3.7], "range": [0.4, 0.4, 0.3], "range_without_RPBE": [0.2, 0.2, 0.1]}}, "backward": {"rev-vdW-DF2_zero_point_change_to_the_top_eV": -0.04, "rev-vdW-DF2_prefactor_over_the_top_at_300_°C_per_s": "1.0e+13", "log10_rate_constant_per_s": {"rev-vdW-DF2": [-3.4, -0.5, 1.6], "r²SCAN+rVV10": [-5.4, -2.1, 0.2], "optB88-vdW": [-3.2, -0.4, 1.7], "RPBE": [-2.1, 0.6, 2.5], "range": [3.3, 2.7, 2.3], "range_without_RPBE": [2.2, 1.7, 1.5]}}}, "in_rev-vdW-DF2": {"apart": {"COH*": "C to 4 Rh", "C*": "C to 5 Rh", "OH*": "O to 2 Rh"}, "along_the_path": {"before": {"eV_against_the_top_on_the_structures_mesh": -1.11, "parting_C1–O2_Å": 1.36, "bonded": "C to 4 Rh"}, "top": {"eV_against_the_top_on_the_structures_mesh": 0.0, "parting_C1–O2_Å": 1.97, "bonded": "C to 5 Rh; O to 1 Rh"}, "after": {"eV_against_the_top_on_the_structures_mesh": -1.52, "parting_C1–O2_Å": 3.53, "bonded": "C to 5 Rh; O to 2 Rh"}}, "at_the_top": {"bonds_to_the_slab_Å": {"C1–Rh(s)": [2.0, 2.0, 2.02, 2.03, 2.41], "O2–Rh(s)": [2.12]}, "own_bonds_Å": {"O2–H3": 0.98}, "bader_charge_e": -0.69, "bader_charges_e": {"C1": -0.35, "O2": -0.88, "H3": 0.53}, "work_function_eV": {"clean": 5.37, "with_it": 5.43}, "d_band_centre_of_the_bonded_atoms_when_clean_eV": -1.82, "largest_move_of_a_slab_atom_Å": 0.21, "wavenumbers_cm-1": "328i 110 198 381 467 469 540 767 3582", "structure_Å": "C1 0.00 0.00 0.55; O2 -0.89 -0.76 2.13; H3 -0.23 -1.40 2.47; Rh(s) 0.01 0.02 -1.86; Rh(s) -1.41 -1.41 0.18; Rh(s) -1.35 1.39 0.07; Rh(s) 1.39 -1.35 0.06; Rh(s) 1.39 1.39 0.10"}}, "run_times": ["a search for a fragment's poses with the learned potential PET-MAD (83 atoms): 168 s on 16 vCPUs (Intel Xeon).", "a search for a step's saddles with the learned potential PET-MAD (83 atoms): 1,278 s on 16 vCPUs (Intel Xeon).", "rev-vdW-DF2 search for a saddle and its ends in our DFT code, with the learned potential PET-MAD choosing the steps (83 atoms): 503 s on 16 vCPUs (AMD EPYC).", "rev-vdW-DF2 relaxation of a slab in our DFT code (80 atoms): 67 s on 16 vCPUs (Intel Xeon).", "rev-vdW-DF2 single point on a slab in our DFT code, with a search for lower electronic states, 3 runs (80 to 83 atoms): 26 to 649 s each on 16 vCPUs (AMD EPYC, Intel Xeon).", "r²SCAN+rVV10 single point on a slab in our DFT code, with a search for lower electronic states, 2 runs (80 to 83 atoms): 309 to 536 s each on 16 vCPUs (Intel Xeon).", "optB88-vdW single point on a slab in our DFT code, with a search for lower electronic states, 2 runs (80 to 83 atoms): 97 to 98 s each on 16 vCPUs (Intel Xeon).", "RPBE single point on a slab in our DFT code, with a search for lower electronic states, 2 runs (80 to 83 atoms): 41 to 75 s each on 16 vCPUs (Intel Xeon).", "searches for saddles and their ends with a learned potential, and not DFT (83 atoms): 22 s on one shared H100.", "rev-vdW-DF2 force constants of an adsorbate by finite differences in our DFT code (83 atoms): 281 s on 16 vCPUs (AMD EPYC)."]}